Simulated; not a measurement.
{"material": "amorphous SiO₂/largely crystalline HfO₂ with an oxide layer of 75% Mg and 25% Ta", "family": "dipole layers between amorphous silica and largely crystalline hafnia", "design": {"dopant": "Mg", "codopant": "Ta", "share": 25}, "added_cations_1e14_per_cm2": {"Mg": 5.44, "Ta": 1.81}, "method": "Learned potentials made this structure. NEP89 quenched the two films, and PET-MAD relaxed them, and then, with every mass set to 25 u, melted the middle of the stack at 5000 K, held it at 3200 K for 4.5 ps, cooled it to 1400 K in 9 ps and then to 100 K, and relaxed it. r²SCAN at 500 eV (PAW, Γ point, dipole correction) then relaxed it for up to 12 steps, towards 0.12 eV/Å. Atoms tagged 0 stayed where the potentials put them, and those tagged 2 moved as one body. The undoped stacks' and crystalline oxides' values were calculated beforehand in the DFT code, with the same PAW files. A threshold shift is the vacuum step of a blank, which is the same stack with a layer of HfO₂, less this stack's.", "check_against_measurements": "This method missed its check: for six elements, differences between mean shifts were 0.32 V off, where 0.25 was allowed and predicting no change gives 0.44. That supports a large change's direction, and not its size. The other quantities are unchecked.", "limits": "There is no silicon channel, gate metal or fixed charge, and the layer was put at the interface by hand. The potentials have no explicit long-range electrostatics. PET-MAD's energies favour large dipoles more than r²SCAN's do, so it probably exaggerates differences between layers. The slab's free faces can set its gap. The melt's height is fixed by an assumed volume for each oxide, which the added thickness mostly repeats.", "note": "This is one small glass. Its step scatters from glass to glass by 0.6 to 1.2 V, depending on the layer, so only the mean of many is a prediction. A state's shares are as the DFT code divides it among the atoms, and another division would give other shares.", "zero_of_the_shifts": "The blank only adds HfO₂ to HfO₂, which should shift nothing, yet its vacuum step lies 0.26 ± 0.05 V from that of the stack with no layer, for an unknown cause. So the zero of these shifts is unsure by about that much, and those from the blank were mostly more negative than the measured ones.", "threshold_shift_of_all_cells_V": {"mean": -0.267, "standard_error": 0.081, "cells": 128, "mean_from_the_stack_with_no_layer": -0.003}, "r2SCAN": {"vacuum_step_hafnia_less_silica_eV": -1.924, "slab_gap_eV": 3.886, "highest_filled_state_shares": {"O": 0.95, "Si": 0.03, "Hf": 0.0, "Mg": 0.02, "Ta": 0.0}, "lowest_empty_state_shares": {"O": 0.4, "Si": 0.0, "Hf": 0.59, "Mg": 0.0, "Ta": 0.0}, "threshold_shift_V": 0.822, "largest_force_left_eV_per_angstrom": 1.338, "dopants": {"Mg": {"effective_coordination_number": 4.27, "oxygen_bond_angstrom": 2.021, "share_of_its_oxygens_on_Si": 0.5, "share_of_its_oxygens_on_Hf": 0.65}, "Ta": {"effective_coordination_number": 5.03, "oxygen_bond_angstrom": 1.945, "share_of_its_oxygens_on_Si": 0.44, "share_of_its_oxygens_on_Hf": 0.33}}, "Si_O_Si_bridges": 39, "oxygens_on_one_Si": 19, "O_O_bonds": 0}, "structure_from_the_learned_potentials": {"cell_angstrom": [10.5, 10.5, 28.0], "elements": "O Si O Si O O Si Si O Si O Si O O O O Si O O O O Si Si O O O Si O O O O O Si O O O O Si O O O O Si O O Si Si Si O O O Si O O Si O O O O O O Si Si O O O O O Si Si Si Si O O O O O Hf O Hf O Hf O O O O Hf O O O Hf O O O Hf Hf O O O O O Hf O O O Hf O O O O O Hf Hf Hf Hf Hf Hf O O Hf O O O O Hf Hf O Hf O O Hf O Hf O O O O Hf Hf Hf O O O O O Mg O O O O O O Ta O Mg Mg O Mg O Mg O Ta Mg", "tags": "1100011110000011101010000110011010101000100101000000110010011111111111001212111211112212122112111112212212221221121221222122121222221111221212111111111111111111111", "positions_angstrom": [[10.137, 3.265, 13.458], [7.113, 0.932, 15.37], [5.775, 4.204, 5.4], [0.482, 7.724, 6.044], [7.397, 4.171, 7.41], [2.63, 3.65, 9.859], [5.578, 8.875, 10.969], [1.632, 8.158, 14.609], [6.988, 2.107, 14.294], [7.151, 4.893, 5.963], [1.87, 5.605, 8.279], [2.647, 4.184, 8.289], [4.549, 8.046, 6.301], [10.038, 4.964, 7.275], [7.101, 2.624, 9.526], [5.858, 7.268, 10.739], [5.199, 6.151, 9.797], [0.224, 9.252, 5.499], [8.062, 7.565, 9.249], [6.677, 8.81, 7.414], [5.923, 9.251, 12.457], [1.114, 0.074, 5.952], [10.056, 5.0, 5.644], [2.691, 8.866, 8.205], [0.391, 0.531, 7.32], [3.666, 5.922, 10.431], [3.056, 4.59, 11.173], [0.072, 7.45, 7.619], [1.223, 1.496, 5.171], [10.319, 6.187, 9.809], [9.578, 9.67, 11.629], [8.544, 4.627, 5.139], [2.83, 9.715, 9.602], [0.797, 4.043, 5.163], [0.962, 1.005, 11.842], [3.434, 2.932, 5.455], [6.59, 9.686, 9.904], [5.918, 7.465, 6.933], [4.088, 4.281, 7.554], [10.306, 6.548, 5.161], [3.921, 5.808, 16.884], [8.363, 1.619, 7.505], [0.286, 5.98, 8.3], [5.73, 4.669, 10.164], [2.669, 10.062, 6.005], [1.565, 0.365, 13.238], [9.507, 0.617, 8.127], [7.537, 9.067, 8.76], [5.611, 6.534, 8.225], [2.092, 7.518, 5.992], [8.942, 9.605, 8.232], [4.738, 3.371, 6.358], [7.344, 3.588, 12.079], [9.969, 0.972, 9.662], [7.131, 2.637, 7.895], [1.788, 3.089, 7.417], [8.722, 6.963, 11.733], [5.706, 2.26, 7.128], [6.842, 6.506, 5.996], [1.061, 9.268, 13.361], [3.112, 0.772, 9.57], [7.118, 3.926, 10.506], [4.123, 7.099, 15.784], [3.926, 3.498, 12.022], [1.755, 4.884, 12.142], [4.02, 9.028, 10.5], [0.714, 6.966, 13.649], [1.315, 9.477, 10.248], [0.162, 10.499, 10.769], [8.76, 6.491, 10.207], [1.808, 2.898, 5.779], [3.081, 8.616, 6.639], [1.958, 7.946, 18.521], [2.024, 9.155, 22.857], [8.933, 0.278, 19.233], [5.525, 9.153, 22.852], [5.859, 10.301, 15.131], [0.374, 6.712, 18.73], [9.38, 7.91, 18.122], [3.775, 2.756, 22.419], [2.052, 0.314, 19.217], [3.573, 1.625, 18.649], [6.998, 3.482, 18.183], [4.074, 8.256, 17.009], [3.778, 4.225, 21.028], [7.277, 4.224, 21.037], [8.74, 4.402, 17.483], [2.033, 6.712, 22.801], [2.23, 5.455, 19.078], [0.274, 4.228, 21.04], [7.274, 2.751, 22.423], [8.222, 4.983, 10.049], [5.505, 0.577, 19.12], [9.024, 6.711, 22.808], [3.857, 7.005, 18.762], [0.229, 1.188, 18.683], [3.174, 0.55, 12.948], [8.521, 8.488, 14.492], [4.006, 3.392, 17.898], [2.028, 3.904, 22.848], [7.279, 1.499, 20.837], [5.57, 9.696, 17.506], [3.783, 6.754, 20.842], [0.267, 1.502, 20.842], [8.965, 5.643, 19.246], [5.527, 5.343, 21.325], [0.272, 9.474, 21.043], [7.278, 6.752, 20.846], [1.249, 1.155, 14.58], [3.773, 9.473, 21.036], [9.023, 3.903, 22.856], [9.667, 8.151, 12.917], [2.215, 4.33, 17.223], [3.776, 8.005, 22.429], [3.872, 0.576, 14.889], [0.274, 8.007, 22.436], [9.025, 5.344, 21.332], [5.574, 8.279, 18.984], [5.526, 1.46, 22.788], [7.275, 8.004, 22.433], [3.774, 1.499, 20.837], [5.473, 7.272, 15.042], [7.277, 9.471, 21.038], [5.526, 6.709, 22.802], [9.294, 9.117, 16.376], [0.273, 2.756, 22.427], [1.653, 2.537, 17.938], [5.526, 0.087, 21.319], [0.277, 6.754, 20.851], [9.023, 9.155, 22.861], [2.023, 0.091, 21.325], [5.522, 3.902, 22.849], [7.385, 7.155, 18.643], [7.325, 8.799, 17.162], [0.262, 5.172, 17.411], [7.299, 5.846, 17.193], [2.023, 1.464, 22.793], [9.023, 0.091, 21.326], [7.473, 1.69, 18.769], [2.028, 5.344, 21.326], [6.419, 4.677, 14.401], [9.021, 1.461, 22.8], [3.799, 0.388, 17.072], [5.464, 5.732, 19.198], [2.643, 9.412, 15.196], [5.555, 4.62, 17.561], [8.673, 0.446, 15.418], [8.82, 3.44, 15.705], [4.157, 2.431, 14.986], [1.559, 4.414, 15.227], [0.198, 10.443, 17.157], [9.334, 2.639, 18.377], [8.008, 3.986, 13.918], [0.542, 8.202, 15.871], [6.501, 8.538, 14.1], [3.05, 1.798, 11.145], [6.766, 1.022, 16.991], [10.051, 1.933, 14.996], [2.795, 6.993, 14.879], [2.013, 9.427, 17.142], [9.197, 5.49, 13.916], [0.608, 4.872, 13.694], [5.115, 3.383, 13.624]]}, "structure_after_r2SCAN": {"cell_angstrom": [10.5, 10.5, 28.0], "elements": "O Si O Si O O Si Si O Si O Si O O O O Si O O O O Si Si O O O Si O O O O O Si O O O O Si O O O O Si O O Si Si Si O O O Si O O Si O O O O O O Si Si O O O O O Si Si Si Si O O O O O Hf O Hf O Hf O O O O Hf O O O Hf O O O Hf Hf O O O O O Hf O O O Hf O O O O O Hf Hf Hf Hf Hf Hf O O Hf O O O O Hf Hf O Hf O O Hf O Hf O O O O Hf Hf Hf O O O O O Mg O O O O O O Ta O Mg Mg O Mg O Mg O Ta Mg", "tags": "1100011110000011101010000110011010101000100101000000110010011111111111001212111211112212122112111112212212221221121221222122121222221111221212111111111111111111111", "positions_angstrom": [[10.267, 3.476, 13.087], [7.664, 1.028, 14.975], [5.775, 4.204, 5.4], [0.482, 7.724, 6.044], [7.397, 4.171, 7.41], [2.72, 3.673, 9.834], [5.514, 9.022, 10.93], [2.009, 8.292, 14.296], [7.606, 2.154, 13.855], [7.151, 4.893, 5.963], [1.87, 5.605, 8.279], [2.647, 4.184, 8.289], [4.549, 8.046, 6.301], [10.038, 4.964, 7.275], [7.099, 2.689, 9.533], [5.83, 7.413, 10.785], [5.221, 6.29, 9.79], [0.224, 9.252, 5.499], [8.022, 7.57, 9.258], [6.677, 8.81, 7.414], [5.822, 9.487, 12.44], [1.114, 0.074, 5.952], [10.056, 5.0, 5.644], [2.691, 8.866, 8.205], [0.391, 0.531, 7.32], [3.687, 6.049, 10.326], [3.178, 4.693, 11.066], [0.072, 7.45, 7.619], [1.223, 1.496, 5.171], [10.355, 6.272, 9.814], [9.629, 9.798, 11.521], [8.544, 4.627, 5.139], [2.829, 9.82, 9.507], [0.797, 4.043, 5.163], [1.014, 1.162, 11.704], [3.434, 2.932, 5.455], [6.595, 9.759, 9.895], [5.918, 7.465, 6.933], [4.088, 4.281, 7.554], [10.306, 6.548, 5.161], [4.395, 6.014, 16.378], [8.363, 1.619, 7.505], [0.286, 5.98, 8.3], [5.78, 4.821, 10.108], [2.669, 10.062, 6.005], [1.81, 0.525, 12.994], [9.507, 0.617, 8.127], [7.537, 9.067, 8.76], [5.611, 6.534, 8.225], [2.092, 7.518, 5.992], [8.942, 9.605, 8.232], [4.738, 3.371, 6.358], [7.21, 3.88, 12.084], [9.936, 1.108, 9.614], [7.131, 2.637, 7.895], [1.788, 3.089, 7.417], [8.751, 7.067, 11.704], [5.706, 2.26, 7.128], [6.842, 6.506, 5.996], [1.323, 9.404, 13.126], [3.202, 0.851, 9.37], [7.129, 4.034, 10.444], [4.627, 7.229, 15.235], [4.08, 3.635, 11.889], [1.854, 5.02, 11.91], [3.985, 9.135, 10.458], [1.035, 7.072, 13.406], [1.317, 9.628, 10.144], [0.198, 10.668, 10.689], [8.792, 6.527, 10.194], [1.808, 2.898, 5.779], [3.081, 8.616, 6.639], [2.59, 8.271, 17.991], [2.573, 9.52, 22.354], [9.456, 0.615, 18.741], [6.073, 9.518, 22.35], [6.539, 10.314, 14.772], [0.959, 7.103, 18.198], [9.903, 8.274, 17.857], [4.324, 3.12, 21.916], [2.598, 0.621, 18.714], [4.143, 1.887, 18.077], [7.529, 3.84, 17.749], [4.836, 8.403, 16.381], [4.326, 4.59, 20.525], [7.825, 4.589, 20.534], [9.287, 4.75, 17.093], [2.582, 7.077, 22.298], [2.764, 5.767, 18.608], [0.822, 4.593, 20.537], [7.822, 3.116, 21.92], [8.318, 5.004, 10.003], [6.037, 0.924, 18.649], [9.572, 7.076, 22.305], [4.451, 7.282, 18.232], [0.757, 1.517, 18.216], [3.356, 0.61, 12.471], [8.937, 8.603, 14.256], [4.553, 3.617, 17.262], [2.576, 4.269, 22.346], [7.827, 1.864, 20.334], [6.1, 9.991, 17.07], [4.331, 7.118, 20.34], [0.815, 1.867, 20.339], [9.5, 5.966, 18.774], [6.076, 5.707, 20.822], [0.82, 9.838, 20.54], [7.826, 7.116, 20.343], [1.564, 1.367, 14.288], [4.322, 9.838, 20.533], [9.571, 4.267, 22.354], [9.992, 8.236, 12.682], [2.712, 4.614, 16.82], [4.324, 8.369, 21.926], [4.529, 0.288, 14.122], [0.823, 8.372, 21.933], [9.573, 5.708, 20.83], [6.022, 8.624, 18.565], [6.074, 1.824, 22.286], [7.823, 8.368, 21.93], [4.322, 1.863, 20.334], [5.864, 7.188, 14.305], [7.825, 9.836, 20.535], [6.074, 7.074, 22.299], [9.825, 9.348, 16.077], [0.821, 3.12, 21.924], [2.189, 2.836, 17.513], [6.074, 0.452, 20.817], [0.825, 7.119, 20.348], [9.571, 9.52, 22.358], [2.571, 0.456, 20.822], [6.07, 4.266, 22.346], [7.875, 7.437, 18.192], [7.877, 9.084, 16.838], [0.781, 5.524, 16.945], [7.912, 6.203, 16.684], [2.571, 1.828, 22.29], [9.571, 0.456, 20.823], [8.01, 2.05, 18.277], [2.576, 5.709, 20.824], [6.691, 4.534, 14.619], [9.569, 1.825, 22.297], [4.354, 0.544, 16.568], [6.054, 6.068, 18.651], [3.055, 9.574, 14.792], [6.155, 4.831, 16.777], [9.214, 0.573, 15.061], [9.222, 3.51, 15.422], [4.806, 2.101, 14.316], [1.928, 4.496, 14.856], [0.728, 10.691, 16.758], [9.885, 3.0, 18.004], [8.292, 4.117, 13.798], [1.008, 8.294, 15.629], [6.991, 8.58, 13.76], [3.257, 1.938, 10.904], [7.254, 1.312, 16.535], [10.388, 2.1, 14.574], [3.224, 7.181, 14.433], [2.591, 9.863, 16.746], [9.439, 5.649, 13.911], [0.82, 5.022, 13.482], [5.489, 3.467, 13.239]]}, "run_times": ["melt and quench of 2 cells with the learned potential PET-MAD, 64 runs (163 atoms): 2,509 to 5,820 s each on 4 vCPUs (AMD EPYC, Intel Xeon).", "r²SCAN relaxation, 128 runs (163 atoms): 96 to 949 s each on 16 vCPUs (AMD EPYC, Intel Xeon).", "HSE06 single point, 4 runs (163 atoms): 372 to 1,101 s each on 16 vCPUs (AMD EPYC, Intel Xeon)."]}